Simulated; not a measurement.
{"formula": "Mg2GeO4", "space_group": "Fd-3m", "property": "point defect", "of": {"defect": "Mn on Mg's site"}, "method": {"name": "r²SCAN supercell at one k-point, searched from several starting structures in PBEsol, corrected for its size, and set against HSE06's band edges", "program": "VASP 6.6.1, with our DFT code for the band edges and the permittivity, and pydefect 0.10.1 for the correction", "known_error": "Twenty-nine levels of Ti to Cu, nearly all in tetrahedral semiconductors, were 0.2 eV from measured ones on average, but both in gaps of over 3.5 eV were 0.8 too high; formation energies were 0.5 eV off for Schottky and Frenkel pairs, nearly all in halides, and a like calculation of neutral oxygen vacancies was 0.8 eV off."}, "notes": ["Only the nearest neighbours are listed, so longer bonds may be left out.", "The remaining notes are on the crystal's structure and ground state.", "The measured crystal that matches it was made under high pressure, and may be only metastable at normal pressure.", "The gap in r²SCAN is typically 20 to 30% too narrow, by our tests."], "caution": "Some of these results are doubtful; see the notes after them.", "values": {"stable_charges": null, "transition_levels": null, "formation_energy_with_fermi_level_at_valence_band_top_eV": null, "formation_energy_with_fermi_level_in_mid_gap_eV": null}, "structure": {"origin_choice": 2, "cell": {"a": 8.248}, "sites": [["Mg", "16c", 0, 0, 0], ["Ge", "8b", 0.375, 0.375, 0.375], ["O", "32e", 0.2502, 0.2502, 0.2502]], "relaxed_in": "r²SCAN", "starting_structure": "a measured one from the Crystallography Open Database"}, "ground_state": {"method": "r²SCAN", "program": "our DFT code", "energy_above_hull_meV_per_atom": 0, "magnetic_order": "none"}, "notes_on_the_results": {"notes": ["Charges from +3 to −1 were calculated, in a supercell of 84 atoms whose images lie 10.1 Å apart. There, at one mean-value k-point, away from Γ, VASP relaxed 22 defect structures with PBEsol, and then, with r²SCAN, the best at each charge that the defect held. A relaxation stops, often at its first step in the second functional, once it is predicted to gain under 4 meV more in the first or 8 meV in the second, and that gain is counted. One that runs out of steps may have up to 50 meV left. The size correction (after Kumagai and Oba) uses a static permittivity of 8.0.", "The band edges are HSE06's, by our DFT code, 5.2 eV apart. Aligned by the mean electrostatic potential, HSE06's valence-band top lies 0.84 eV below r²SCAN's, and its conduction-band bottom 0.25 eV above r²SCAN's, whose gap is 4.13 eV with the supercell's settings. Unless it is said below, a deep level stays put while those edges move, so its depth changes by that edge's shift.", "The defect's levels aren't settled, since at a charge of +1 and 0 a run didn't finish or didn't settle.", "The study goes on without counting those runs of the defect, so none of the numbers below is settled. As the Fermi level rises through the gap, the defect's charge goes from +2 to +1, then 0. (+2/+1) lies 2.31 eV above the valence-band top and 2.91 eV below the conduction-band bottom. (+1/0) lies 4.24 eV above the valence-band top and 0.98 eV below the conduction-band bottom.", "At a charge of +2, with three unpaired electrons and 98% of the atoms' spin on one Mn, it has 6 O at 1.93 Å, where Mg had 6 O at 2.06 Å. At a charge of +1, with two unpaired electrons and 97% of the atoms' spin on one Mn, it has 6 O at 1.98 Å, where Mg had 6 O at 2.06 Å. At a charge of 0, with one unpaired electron and 92% of the atoms' spin on one Mn, it has 6 O at 2.03 to 2.06 Å, where Mg had 6 O at 2.06 Å.", "Formation energy, not settled: 0.07 eV with the Fermi level in mid-gap (−4.85 eV at the valence-band top and 1.70 eV at the conduction-band bottom), under the conditions of growth that favour the defect most, with chemical potentials, counted from the elements at 0 K, of −1.16 eV for Mn and −3.44 eV for Mg, in equilibrium with elemental Ge, solid Mn₃O₄ and solid MgMnGe₂O₆ (structure by analogy). Where the energy is below zero, the defect would form until it had moved the Fermi level.", "At a charge of +2 the defect can capture an electron from the conduction-band bottom, which frees 2.91 eV. Its luminescence isn't settled, since its levels aren't, so these numbers are only for information. The atoms then move, by 0.8 amu^½ Å in mass-weighted distance, and give 0.73 eV to phonons, so the emission peaks at 2.18 eV. Of that relaxation, 0.39 eV is the correction for the cell's size, mostly for the ions' polarisation beyond it. The motion and its forces are only those within the cell. By the forces that set off that motion, the phonons' mean energy is 84 meV, and so the Huang–Rhys factor is 8.7. That makes the band 0.58 eV wide at half its height in the cold, and 0.61 eV at 300 K. The two states' parabolas cross 1.6 eV up, which is the classical barrier to capture without light. Any error in HSE06's gap passes into these energies.", "At a charge of +1 and 0 at least one starting structure didn't settle, or rearranged the whole cell, and is left out. Where Mn has a partly filled d or f shell, its levels are less sure, since r²SCAN misplaces such a shell.", "The remaining notes are on the crystal's structure and ground state.", "Learned potentials relaxed some other structures of this formula and put them higher, and DFT didn't calculate them, so one may still be lower."]}, "run_times": {"this_property": ["Our DFT code, r²SCAN single point (14 atoms, 4×4×4 k-mesh): 2 s on 4 vCPUs (AMD EPYC).", "Our DFT code, HSE06 single point (14 atoms, 4×4×4 k-mesh): 8 s on 16 vCPUs (AMD EPYC).", "Our DFT code, r²SCAN single point with band energies (14 atoms, 5×5×5 k-mesh, bands at 4 k-points): 2 s on 4 vCPUs (AMD EPYC).", "Our DFT code, r²SCAN DFPT Γ-point phonons, permittivity and Born charges with their ground state (14 atoms, 4×4×4 k-mesh, 4×4×4 k-mesh for the field's response in a reduced basis): 1.7 min on 16 vCPUs (Intel Xeon).", "pydefect, finite-size charge corrections, 24 runs: 2 to 3 s each on 4 vCPUs, summing to 51 s.", "Its runs, timed or not, include those on the perfect crystal, and any on an element, but not those behind its hull of competing phases."]}}